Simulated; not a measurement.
{"formula": "BaVSe3", "space_group": "P2_1/m", "property": "relaxed structure and formation energy", "method": {"name": "r²SCAN+rVV10", "program": "dft"}, "notes": ["A learned potential took the relaxation's first steps, and DFT finished it. No distortion of lower symmetry was looked for, except any that an order of spins or orbitals brings, so the crystal may be unstable against one.", "The hull is built from a list of measured and predicted phases of these elements, in the same method. Most of those were relaxed by a learned potential and then loosely by DFT, which in a few left the potential's cell as it was.", "In our tests the cohesive energies of 22 transition metals missed by 0.4 eV per atom on average, and a compound carries its elements' errors in proportion.", "A label such as Se1 counts that element's sites, in the structure's order.", "The formation energy is relative to bcc Ba, bcc V and trigonal Se.", "Without a U, the gap in r²SCAN+rVV10 of a compound with moments on an open d shell can be several times too narrow.", "r²SCAN+rVV10 can choose the wrong magnetic order, or give one to a crystal that really has none."], "caution": "Some of these results are doubtful; see the notes after them.", "values": {"formation_energy_eV_per_atom": -1.461, "energy_above_hull_meV_per_atom": 26, "cohesive_energy_eV_per_atom": 4.51, "band_gap_eV": 0.68, "gap_is_direct": false, "least_direct_gap_eV": 0.78, "density_g_per_cm3": 5.18, "volume_Å3_per_atom": 27.26, "magnetic_order": "ferromagnetic", "kind_of_order_is_decided_in_this_method": false, "net_moment_μB_per_formula_unit": 1.0, "dimensions_of_bonding": 3, "is_polar": false, "nearest_neighbours_Å": {"V–Se": 2.26, "Ba–Se": 3.3}, "neighbours": {"Ba": "9 Se at 3.30 to 3.73 Å [3 more Se at 4.35 to 4.37 Å]", "V": "5 Se (1 at 2.26, 2 at 2.45 and 2 at 2.48 Å) [VSe₅ square pyramid]", "Se1": "1 V at 2.26 Å and 3 Ba (1 at 3.30 and 2 at 3.46 Å)", "Se2": "2 V at 2.45 and 2.48 Å (96° apart) and 3 Ba (1 at 3.31, 1 at 3.53 and 1 at 3.73 Å)"}, "shortest_distances_of_other_pairs_Å": {"V–V": 3.67, "Ba–V": 3.88}, "lowest_mixture_of_other_formulas": [{"formula": "V5Se8", "space_group": "C2/m", "share_of_atoms": 0.52, "formation_energy_eV_per_atom": -0.987, "structure_is_from": "the Materials Project"}, {"formula": "BaSe", "space_group": "Fm-3m", "share_of_atoms": 0.32, "formation_energy_eV_per_atom": -2.395, "structure_is_from": "the Materials Project"}, {"formula": "BaSe3", "space_group": "P-42_1m", "share_of_atoms": 0.16, "formation_energy_eV_per_atom": -1.266, "structure_is_from": "the Materials Project"}], "energy_above_that_mixture_meV_per_atom": 21}, "measured": ["Measured on BaVSe3 (P63/mmc): volume 24.87 Å³/atom (diffraction)."], "structure": {"cell": {"a": 6.44, "b": 6.765, "c": 6.656, "beta": 109.94}, "sites": [["Ba", "2e", 0.2121, 0.25, 0.3044], ["V", "2e", 0.5817, 0.25, 0.9509], ["Se", "2e", 0.8565, 0.25, 0.8116], ["Se", "4f", 0.3257, 0.5071, 0.7521]], "relaxed_in": "r²SCAN+rVV10", "before_relaxation": {"source": "a calculated one from the Alexandria database", "space_group": "P2_1/c", "cell": {"a": 7.631, "b": 6.539, "c": 13.209, "beta": 121.51}, "sites": [["Ba", "4e", 0.198, 0.2312, 0.205], ["V", "4e", 0.4606, 0.7115, 0.4454], ["Se", "4e", 0.2367, 0.0001, 0.9767], ["Se", "4e", 0.2693, 0.0113, 0.4614], ["Se", "4e", 0.3264, 0.7201, 0.2434]]}}, "notes_on_the_results": {"notes": ["Another state ties with parallel spins, which are shown by convention.", "The crystal's relaxation began in space group P2_1/c with 20 atoms in the primitive cell, and ended within 0.03 Å of the higher symmetry of space group P2_1/m.", "Through its 9 Se, Ba shares a face with 1 V, edges with 8 Ba and 4 V, and corners with 2 Ba and 4 V. Through its 5 Se, V shares a face with 1 Ba, edges with 4 Ba and 2 V, and corners with 4 Ba.", "The crystal lies 26 meV per atom above another structure of this formula, one from the Materials Project in space group Cmc2_1. That structure has a formation energy of −1.487 eV per atom and 25.0 Å³ per atom, and is listed with 10 atoms in its primitive cell. On its own mesh of k-points, that structure's gap is zero in r²SCAN+rVV10 (a full calculation may find another magnetic order, and a gap that differs by about 1 eV).", "Another structure of this formula, a measured one (COD 1521756) in space group P6_3/mmc, lies 12 meV per atom below the crystal.", "The magnetic order is undecided, since the lowest states are too close to rank with confidence.", "The gap depends on the order: in r²SCAN+rVV10 and on the same k-points, another state, with opposed spins and no net moment, has a gap that is 0.09 eV wider.", "The band gap is indirect, from a point near k = (0.31, 0.46, 0.02) to Γ. Both edges of the gap belong to the majority spin. The least direct gap within one spin lies at Γ. Here k is in the reciprocal axes of the conventional cell."], "on_the_method": {"known_error": "On compounds with a large volume per atom in our tests, it missed measured formation enthalpies by 0.06 eV per atom and volumes by 1.7% on average. Its competing phases and elements may have used any of our builds. Put on one zero, their energies agreed within 0.13 meV per atom in nine of ten, but about one magnetic run in fifty ended in another state."}}, "run_times": {"relaxation_and_ground_state": ["The learned potential PET-OMat, first guess at the structure, which DFT may not use (20 atoms): 9 s on 4 vCPUs (AMD EPYC).", "r²SCAN+rVV10 single point, 24 runs (spin-polarised): from 9 s (20 atoms, 24 k-points, light settings) to 45 s (20 atoms, 72 k-points) on 16 vCPUs (Intel Xeon), summing to 8.2 min.", "r²SCAN+rVV10 single point (20 atoms, 24 k-points, light settings): 20 s on 4 vCPUs (Intel Xeon).", "r²SCAN+rVV10 relaxation, 4 runs (spin-polarised): from 74 s (20 atoms, 36 k-points, 11 steps) to 2.7 min (40 atoms, 24 k-points, 5 steps) on 16 vCPUs (Intel Xeon), summing to 7.9 min.", "r²SCAN+rVV10 single point with band energies, 2 runs (10 atoms, 144 k-points, spin-polarised): 22 s (bands at 33 k-points) and 79 s (bands at 163 k-points) on 16 vCPUs (Intel Xeon).", "Together these used 4.8 vCPU-hours."]}}